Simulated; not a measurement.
{"material": "NbZn₃ on 3C-SiC(110)", "family": "contacts to silicon carbide", "design": {"semiconductor": "3C-SiC", "face": "(110)", "contact": "NbZn3"}, "name": "NbZn₃ on 3C-SiC(110)", "semiconductor": "3C-SiC", "semiconductor_face": "(110)", "contact": "NbZn3", "contact_structure": "relaxed from COD 2310977", "contact_space_group": "Pm-3m", "spin": "none, so any magnetic order is left out", "terminating_element": null, "segregated_element": null, "method": "Periodic cells of alternating semiconductor and contact, each with two interfaces and its own orientation of the contact, which takes the strain. The learned potential PET-MAD chose each cell's endings and arrangement. Our DFT code then relaxed all but the semiconductor's middle in r²SCAN (PAW, 480 eV). A barrier joins r²SCAN's Fermi level to the bulk's HSE06 band edges through the electrostatic potential in that middle, with spin–orbit coupling in the valence edge. It and the interface energy are means of the cell's two interfaces. The interface energy is against the bulk semiconductor and the strained contact, whose strain energy is the learned potential's, at the chemical potentials given, which are in the middle of any range that is left free, and against the pure element for any added atoms. That with no reservoir has each cell at the potentials that favour it least, of those that the two crystals allow. A relaxation has settled once its forces are under 0.12 eV/Å and the next step promises under 0.03 eV, or once they are under 0.35 eV/Å and two steps have gained under 0.03 eV.", "check_against_measurements": {"summary": "This method failed its comparison with measurements on such contacts. Against 8 published barriers of cleanly laid or reacted contacts on bare 6H-SiC, it was 0.39 eV off (root mean square), and 0.18 eV too high on average. Seven more, on oxygen-covered 3C-SiC, were 0.71 eV too low. Over all 15, the difference between two contacts was 0.51 eV off, which is worse than the 0.41 eV of predicting none, and had the right sign in only 12 of 23 pairs that differ by 0.2 eV or more. Most compounds, and interface energies, are unchecked. The calculated gaps are 0.11 to 0.14 eV under the measured ones in Hara's thesis (Kyoto University). So these values are this method's, and aren't known to be a real contact's.", "properties": {}}, "notes": ["with one cell, the barrier is that of the arrangement found, and another search could give a different one", "every interface is clean and at 0 K; the search lets the outer 3 to 4 Å of each crystal mix, which for a reactive metal can take up most or all of the contact, as that may be only 11 Å thick", "the search is short and can miss the lowest arrangement, and the barriers have no image lowering or band bending", "the k-mesh is shifted to leave out the zone's centre, so states at a band's very edge aren't sampled; a negative barrier means that the Fermi level lies in the band, and its size is rough", "VASP supplied the band edges' small steps from the k-mesh to the true extrema, and the spin–orbit shift"], "electron_barrier_eV": 0.79, "hole_barrier_eV": 1.43, "hse06_band_gap_eV": 2.22, "interface_energy_J_per_m2": 2.56, "interface_energy_with_no_reservoir_J_per_m2": 2.85, "values_are": "means over the cells", "cells_without_a_result": 0, "barrier_standard_error_eV": 0.27, "barrier_standard_error_is": "from the 0.27 eV by which such a contact's cells usually scatter", "chemical_potentials_against_the_elements_eV": {"Si": -0.36, "C": -0.36, "Nb": -0.41, "Zn": -0.14}, "cells": [{"contact_face": "(110)", "contact_strains_percent": [-3.4, -3.4], "area_angstrom2": 40.2, "formula": "C43Nb10Si46Zn27", "electron_barrier_eV": 0.79, "hole_barrier_eV": 1.43, "interface_energy_J_per_m2": 2.56, "rough_electron_barriers_at_the_semiconductors_upper_and_lower_faces_from_the_field_in_its_middle_eV": [0.89, 0.69], "k_mesh": [6, 4, 1], "largest_force_eV_per_angstrom": 0.113, "relaxation_settled": true, "thickest_mixed_layer_angstrom": 0.0, "contact_atoms": 37, "contact_atoms_over_3.6_angstrom_from_the_semiconductors": 25, "structure_from_the_learned_potential": {"lattice_angstrom": [[3.079, 4.354, 0.0], [-6.157, 4.354, 0.0], [-2.528, 1.158, 37.04]], "species": ["Zn", "Zn", "Nb", "Nb", "Zn", "Zn", "Zn", "Zn", "Nb", "Zn", "Zn", "Nb", "Si", "Si", "Si", "C", "Si", "C", "Si", "Si", "C", "Si", "C", "Si", "C", "C", "C", "Si", "Si", "Si", "C", "Si", "C", "Si", "C", "Si", "C", "Si", "C", "Si", "C", "Si", "C", "Si", "C", "Si", "C", "Si", "C", "Si", "C", "Si", "C", "Si", "C", "Si", "C", "Si", "C", "Si", "C", "Si", "C", "Si", "C", "Si", "C", "Si", "C", "Si", "C", "Si", "C", "Si", "C", "Si", "C", "Si", "C", "Si", "C", "Si", "C", "C", "Si", "C", "Si", "Si", "C", "Si", "C", "C", "Si", "C", "Si", "C", "Si", "Si", "Si", "C", "C", "Zn", "Nb", "Zn", "Nb", "Zn", "Zn", "Zn", "Zn", "Zn", "Nb", "Nb", "Zn", "Zn", "Zn", "Zn", "Zn", "Zn", "Nb", "Nb", "Zn", "Zn", "Zn", "Zn", "Zn", "Zn"], "cartesian_positions_angstrom": [[0.962, 3.526, -14.891], [-2.082, 5.682, -14.882], [-3.607, 3.495, -14.853], [-0.608, 1.368, -14.816], [-4.413, 5.664, -13.527], [-2.836, 7.901, -13.528], [0.186, 5.69, -13.343], [-1.314, 3.555, -13.34], [1.089, 3.461, -12.123], [-3.624, 3.489, -12.095], [-0.644, 1.412, -11.942], [-2.211, 5.782, -11.947], [-4.67, 5.727, -10.63], [-3.052, 8.043, -10.493], [-2.852, 4.287, -9.938], [-1.43, 5.443, -9.918], [0.224, 4.534, -9.919], [-3.071, 7.622, -8.559], [-1.583, 2.09, -8.527], [-1.542, 6.532, -8.461], [-0.014, 3.254, -8.458], [1.536, 2.213, -8.432], [-3.091, 3.261, -8.432], [-0.0, 0.005, -6.99], [-4.613, 5.439, -6.936], [1.532, 5.428, -6.927], [-1.536, 5.453, -6.91], [-0.015, 4.336, -6.918], [-3.066, 4.368, -6.907], [-1.54, 6.538, -5.382], [-3.075, 3.266, -5.387], [-4.618, 6.532, -5.39], [-3.078, 7.626, -5.418], [-1.537, 2.17, -5.391], [-0.004, 3.258, -5.38], [-3.079, 4.354, -3.848], [-1.539, 5.442, -3.848], [-6.157, 4.354, -3.848], [-4.618, 5.442, -3.848], [0.0, 4.354, -3.848], [-1.539, 1.088, -3.848], [-1.539, 6.531, -2.309], [-3.079, 3.265, -2.309], [-4.618, 6.531, -2.309], [-3.079, 7.619, -2.309], [-1.539, 2.177, -2.309], [0.0, 3.265, -2.309], [-3.079, 4.354, -0.77], [-1.539, 5.442, -0.77], [-6.157, 4.354, -0.77], [-4.618, 5.442, -0.77], [0.0, 4.354, -0.77], [-1.539, 1.088, -0.77], [-1.539, 6.531, 0.77], [-3.079, 3.265, 0.77], [-4.618, 6.531, 0.77], [-3.079, 7.619, 0.77], [-1.539, 2.177, 0.77], [0.0, 3.265, 0.77], [-3.079, 4.354, 2.309], [-1.539, 5.442, 2.309], [-6.157, 4.354, 2.309], [-4.618, 5.442, 2.309], [0.0, 4.354, 2.309], [-1.539, 1.088, 2.309], [-1.539, 6.531, 3.848], [-3.079, 3.265, 3.848], [-4.618, 6.531, 3.848], [-3.079, 7.619, 3.848], [-1.539, 2.177, 3.848], [0.0, 3.265, 3.848], [-3.079, 4.355, 5.396], [-1.539, 5.445, 5.398], [-6.157, 4.35, 5.392], [-4.619, 5.44, 5.391], [0.0, 4.355, 5.386], [-1.539, 1.086, 5.376], [-1.538, 2.176, 6.909], [-0.001, 3.264, 6.918], [1.536, 2.172, 6.937], [-3.079, 7.612, 6.933], [-1.538, 6.529, 6.952], [-3.077, 3.269, 6.941], [-1.541, 1.084, 8.425], [0.003, 4.353, 8.456], [-4.623, 5.438, 8.481], [0.002, -0.011, 8.476], [-3.083, 4.36, 8.49], [-1.532, 5.441, 8.508], [-1.546, 2.185, 9.948], [-0.01, 3.253, 9.978], [-3.061, 7.575, 10.018], [1.528, 2.169, 10.039], [-3.082, 3.281, 10.046], [-1.521, 6.514, 10.084], [1.547, 5.392, 11.358], [-0.022, 0.008, 11.519], [0.075, 4.335, 11.529], [-3.131, 4.435, 11.574], [-4.658, 5.496, 11.602], [-1.494, 5.444, 11.654], [-1.177, 2.234, 12.825], [1.494, 2.444, 13.526], [-3.493, 2.764, 13.564], [-1.542, 4.656, 13.692], [0.034, 0.124, 13.938], [0.773, 4.687, 15.071], [-3.869, 4.736, 15.142], [-2.38, 6.767, 15.164], [-0.72, 2.498, 15.222], [-0.008, 0.315, 16.585], [-3.106, 2.498, 16.486], [1.519, 2.507, 16.547], [-1.536, 4.658, 16.558], [-3.848, 4.67, 17.939], [-0.799, 2.5, 17.96], [-2.315, 6.841, 17.946], [0.749, 4.684, 17.943], [1.521, 2.501, 19.353], [-1.549, 4.674, 19.359], [-0.012, 0.319, 19.372], [-3.093, 2.499, 19.356], [-2.323, 6.846, 20.764], [0.758, 4.688, 20.775], [-3.854, 4.677, 20.763], [-0.792, 2.495, 20.778]]}, "structure_relaxed_in_r2scan": {"lattice_angstrom": [[3.079, 4.354, 0.0], [-6.157, 4.354, 0.0], [-2.562, 1.152, 37.039]], "species": ["Zn", "Zn", "Nb", "Nb", "Zn", "Zn", "Zn", "Zn", "Nb", "Zn", "Zn", "Nb", "Si", "Si", "Si", "C", "Si", "C", "Si", "Si", "C", "Si", "C", "Si", "C", "C", "C", "Si", "Si", "Si", "C", "Si", "C", "Si", "C", "Si", "C", "Si", "C", "Si", "C", "Si", "C", "Si", "C", "Si", "C", "Si", "C", "Si", "C", "Si", "C", "Si", "C", "Si", "C", "Si", "C", "Si", "C", "Si", "C", "Si", "C", "Si", "C", "Si", "C", "Si", "C", "Si", "C", "Si", "C", "Si", "C", "Si", "C", "Si", "C", "Si", "C", "C", "Si", "C", "Si", "Si", "C", "Si", "C", "C", "Si", "C", "Si", "C", "Si", "Si", "Si", "C", "C", "Zn", "Nb", "Zn", "Nb", "Zn", "Zn", "Zn", "Zn", "Zn", "Nb", "Nb", "Zn", "Zn", "Zn", "Zn", "Zn", "Zn", "Nb", "Nb", "Zn", "Zn", "Zn", "Zn", "Zn", "Zn"], "cartesian_positions_angstrom": [[0.976, 3.507, -14.898], [-2.065, 5.662, -14.892], [-3.602, 3.484, -14.868], [-0.568, 1.333, -14.819], [-4.376, 5.634, -13.507], [-2.821, 7.848, -13.522], [0.193, 5.664, -13.383], [-1.304, 3.535, -13.381], [1.106, 3.442, -12.12], [-3.607, 3.464, -12.074], [-0.672, 1.413, -11.947], [-2.146, 5.716, -11.917], [-4.697, 5.696, -10.651], [-3.039, 8.041, -10.509], [-2.864, 4.303, -9.912], [-1.428, 5.453, -9.884], [0.244, 4.559, -9.909], [-3.072, 7.628, -8.561], [-1.604, 2.096, -8.508], [-1.546, 6.546, -8.439], [-0.022, 3.251, -8.476], [1.538, 2.216, -8.448], [-3.093, 3.274, -8.421], [-0.003, 0.01, -6.991], [-4.618, 5.445, -6.939], [1.527, 5.425, -6.922], [-1.537, 5.456, -6.902], [-0.021, 4.333, -6.919], [-3.071, 4.38, -6.9], [-1.541, 6.539, -5.378], [-3.078, 3.267, -5.385], [-4.621, 6.536, -5.39], [-3.08, 7.628, -5.419], [-1.541, 2.17, -5.387], [-0.007, 3.258, -5.38], [-3.079, 4.354, -3.848], [-1.539, 5.442, -3.848], [-6.157, 4.354, -3.848], [-4.618, 5.442, -3.848], [0.0, 4.354, -3.848], [-1.539, 1.088, -3.848], [-1.539, 6.531, -2.309], [-3.079, 3.265, -2.309], [-4.618, 6.531, -2.309], [-3.079, 7.619, -2.309], [-1.539, 2.177, -2.309], [0.0, 3.265, -2.309], [-3.079, 4.354, -0.77], [-1.539, 5.442, -0.77], [-6.157, 4.354, -0.77], [-4.618, 5.442, -0.77], [0.0, 4.354, -0.77], [-1.539, 1.088, -0.77], [-1.539, 6.531, 0.77], [-3.079, 3.265, 0.77], [-4.618, 6.531, 0.77], [-3.079, 7.619, 0.77], [-1.539, 2.177, 0.77], [0.0, 3.265, 0.77], [-3.079, 4.354, 2.309], [-1.539, 5.442, 2.309], [-6.157, 4.354, 2.309], [-4.618, 5.442, 2.309], [0.0, 4.354, 2.309], [-1.539, 1.088, 2.309], [-1.539, 6.531, 3.848], [-3.079, 3.265, 3.848], [-4.618, 6.531, 3.848], [-3.079, 7.619, 3.848], [-1.539, 2.177, 3.848], [0.0, 3.265, 3.848], [-3.077, 4.356, 5.394], [-1.536, 5.446, 5.399], [-6.154, 4.354, 5.39], [-4.616, 5.444, 5.39], [0.003, 4.357, 5.386], [-1.536, 1.09, 5.377], [-1.531, 2.18, 6.909], [0.004, 3.271, 6.922], [1.541, 2.181, 6.932], [-3.074, 7.62, 6.934], [-1.533, 6.536, 6.948], [-3.072, 3.272, 6.941], [-1.531, 1.096, 8.429], [0.013, 4.364, 8.461], [-4.614, 5.451, 8.476], [0.012, 0.001, 8.475], [-3.077, 4.371, 8.482], [-1.525, 5.448, 8.506], [-1.534, 2.204, 9.946], [0.005, 3.269, 9.985], [-3.048, 7.592, 10.022], [1.544, 2.184, 10.027], [-3.074, 3.297, 10.042], [-1.511, 6.523, 10.072], [1.554, 5.418, 11.355], [-0.016, 0.037, 11.516], [0.114, 4.323, 11.553], [-3.126, 4.449, 11.563], [-4.632, 5.518, 11.598], [-1.469, 5.456, 11.679], [-1.227, 2.162, 12.908], [1.448, 2.41, 13.531], [-3.555, 2.783, 13.512], [-1.516, 4.639, 13.661], [0.028, 0.065, 13.906], [0.772, 4.642, 15.071], [-3.881, 4.709, 15.146], [-2.418, 6.746, 15.166], [-0.716, 2.492, 15.249], [-0.026, 0.286, 16.574], [-3.123, 2.46, 16.444], [1.508, 2.476, 16.56], [-1.568, 4.629, 16.558], [-3.858, 4.634, 17.929], [-0.822, 2.472, 17.954], [-2.318, 6.815, 17.934], [0.734, 4.665, 17.936], [1.51, 2.478, 19.341], [-1.56, 4.649, 19.362], [-0.023, 0.297, 19.36], [-3.109, 2.479, 19.34], [-2.33, 6.826, 20.765], [0.748, 4.666, 20.761], [-3.874, 4.647, 20.759], [-0.801, 2.478, 20.777]]}}], "notes_on_the_results": {"notes": ["the search could add or remove atoms at the chemical potentials given, as if from a reservoir, and the interface energy includes what that gained; had the two crystals been their only source, with pure elements left over, the same cells would give 2.85 J/m², or less if those elements reacted in turn"]}, "run_times": ["structure search with the learned potential PET-MAD (126 atoms): 649 s on 16 vCPUs (AMD EPYC).", "r²SCAN relaxation in our DFT code (126 atoms): 102 s on 16 vCPUs (Intel Xeon).", "r²SCAN single point in our DFT code (126 atoms): 602 s on 16 vCPUs (Intel Xeon)."]}